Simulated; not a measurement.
{"series": "H that leaves one passivated site, to end in a nearby bond (at H111, a dangling bond on Si, backed by two Si and one O) in a stack of SiO₂ on strained Si₀.₇₅Ge₀.₂₅(001), by the charge", "what_changes": "the charge", "about": "These values are gathered from the members' own records, and the series may have further members that aren't given here. A pair of members is compared in the methods that have both. The methods disagree on it if two put it in opposite orders, each by more than any stated margin, and it's otherwise too close to tell if one is within that margin. Signs are counted likewise. A percentage is null where the mean size is within the margin. Agreement between methods doesn't show that they're right.", "quantities": [{"quantity": "the top's height over the separated reactants, with the site neutral, any molecule in the gas and any carrier at the band edge of Si₀.₇₅Ge₀.₂₅, in eV", "methods_and_checks": [{"for": ["−1", "+1"], "about": "Plane-wave PAW DFT, with waves that fade out about a cutoff of 510 eV and end at 561, the one k-point (¼, ¼, ¼) and 0.01 eV of Gaussian smearing. A learned potential proposed each route, and r²SCAN and HSE06 each relaxed its ends and its elastic band, unless a member's note says otherwise. The other hybrids are single points on HSE06's path, and the other functionals on r²SCAN's. Each member has its own lowest route, so the partner atoms can differ, as well as what the series changes. A route has a start and an end. Each is this route's own local minimum, with the reactants or the products side by side, and their lowest form can lie well under it. Against 10 measured activation energies of H₂'s reaction with dangling bonds and of the H's loss, with zero-point terms, HSE06 was 0.35 eV off on average (16% of their size). That missed our marks, but beat predicting no change between like cases. The others' mean misses were: HISS 0.36 eV (17%), r²SCAN 0.39 eV (18%). At the Si and Ge of a channel, its barriers counted from H₂ in the gas were on average 0.33 eV too low (21%), and its energies to free an H atom 0.48 eV too high (18%). Some of the measured barriers count from H₂ dissolved in the oxide, which could move that first error by 0.1 eV (6%) either way. Those are all in Si, SiGe, SiC or SiO₂, and no other material's, passivant's or step's energy was checked. On SiO₂ on strained Si₀.₇₅Ge₀.₂₅(001): The disorder of so small a cell leaves a built-in field of about 0.5 V/nm in the film, in HSE06, which shifts its levels with depth. The alloy's order has two planes of pure Si and two of half Ge in turn, which a trend with depth will follow. The three planes beside interface 2 have no Ge."}, {"for": ["no added charge"], "about": "Plane-wave PAW DFT, with waves that fade out about a cutoff of 510 eV and end at 561, the one k-point (¼, ¼, ¼) and 0.01 eV of Gaussian smearing. A learned potential proposed each route, and r²SCAN and HSE06 each relaxed its ends and its elastic band, unless a member's note says otherwise. The other hybrids are single points on HSE06's path, and the other functionals on r²SCAN's. Each member has its own lowest route, so the partner atoms can differ, as well as what the series changes. A route has a start and an end. Each is this route's own local minimum, with the reactants or the products side by side, and their lowest form can lie well under it. Against 10 measured activation energies of H₂'s reaction with dangling bonds and of the H's loss, with zero-point terms, HSE06 was 0.35 eV off on average (16% of their size). That missed our marks, but beat predicting no change between like cases. The others' mean misses were: HISS 0.36 eV (17%), r²SCAN 0.39 eV (18%). At the Si and Ge of a channel, its barriers counted from H₂ in the gas were on average 0.33 eV too low (21%), and its energies to free an H atom 0.48 eV too high (18%). Some of the measured barriers count from H₂ dissolved in the oxide, which could move that first error by 0.1 eV (6%) either way. Those are all in Si, SiGe, SiC or SiO₂, and no other material's, passivant's or step's energy was checked. On SiO₂ on strained Si₀.₇₅Ge₀.₂₅(001): The disorder of so small a cell leaves a built-in field of about 0.5 V/nm in the film, in HSE06, which shifts its levels with depth. The alloy's order has two planes of pure Si and two of half Ge in turn, which a trend with depth will follow. The three planes beside interface 2 have no Ge."}], "members": [{"member": "−1", "note": "It breaks Si1–H209 and Si6–Si9. It forms Si6–H209 and Si9–H209. In HSE06 the path passes a well of at least 1.94 eV, which may come from a detour of the band, and only one of its tops was climbed. In r²SCAN the path passes a well of at least 1.55 eV, which may come from a detour of the band, and only one of its tops was climbed. In r²SCAN another route's end, with the products placed otherwise, lies 0.06 eV under this one's, so the barrier from there is that much higher.", "HSE06": 3.12, "HISS": 3.44, "r²SCAN": 3.06}, {"member": "no added charge", "note": "It breaks Si1–H209 and Si4–Si10. It forms Si4–H209 and Si10–H209.", "HSE06": 2.94, "HISS": 3.24, "r²SCAN": 2.86, "RPBE": 2.65}, {"member": "+1", "note": "It breaks Si1–H209 and Si4–Si10. It forms Si4–H209 and Si10–H209.", "HSE06": 2.57, "HISS": 2.6, "r²SCAN": 2.66}], "agreement": {"margin": 0.05, "all methods": {"on_each_member's_sign": {"agree": 3, "disagree": 0}, "on_each_pair's_order": {"agree": 3, "disagree": 0}}, "HISS against HSE06": {"on_each_member's_sign": {"agree": 3, "disagree": 0}, "on_each_pair's_order": {"agree": 3, "disagree": 0}, "mean_difference": 0.217, "mean_absolute_difference_as_percent_of_the_mean_size": 7.5, "mean_absolute_difference_in_changes_between_members_as_percent_of_their_mean_size": 52.7}, "r²SCAN against HSE06": {"on_each_member's_sign": {"agree": 3, "disagree": 0}, "on_each_pair's_order": {"agree": 3, "disagree": 0}, "mean_difference": -0.0167, "mean_absolute_difference_as_percent_of_the_mean_size": 2.7, "mean_absolute_difference_in_changes_between_members_as_percent_of_their_mean_size": 30.9}}}, {"quantity": "the reverse barrier, in eV", "methods_and_checks": [{"for": ["no added charge"], "about": "Plane-wave PAW DFT, with waves that fade out about a cutoff of 510 eV and end at 561, the one k-point (¼, ¼, ¼) and 0.01 eV of Gaussian smearing. A learned potential proposed each route, and r²SCAN and HSE06 each relaxed its ends and its elastic band, unless a member's note says otherwise. The other hybrids are single points on HSE06's path, and the other functionals on r²SCAN's. Each member has its own lowest route, so the partner atoms can differ, as well as what the series changes. A route has a start and an end. Each is this route's own local minimum, with the reactants or the products side by side, and their lowest form can lie well under it. Against 10 measured activation energies of H₂'s reaction with dangling bonds and of the H's loss, with zero-point terms, HSE06 was 0.35 eV off on average (16% of their size). That missed our marks, but beat predicting no change between like cases. The others' mean misses were: HISS 0.36 eV (17%), r²SCAN 0.39 eV (18%). At the Si and Ge of a channel, its barriers counted from H₂ in the gas were on average 0.33 eV too low (21%), and its energies to free an H atom 0.48 eV too high (18%). Some of the measured barriers count from H₂ dissolved in the oxide, which could move that first error by 0.1 eV (6%) either way. Those are all in Si, SiGe, SiC or SiO₂, and no other material's, passivant's or step's energy was checked. On SiO₂ on strained Si₀.₇₅Ge₀.₂₅(001): The disorder of so small a cell leaves a built-in field of about 0.5 V/nm in the film, in HSE06, which shifts its levels with depth. The alloy's order has two planes of pure Si and two of half Ge in turn, which a trend with depth will follow. The three planes beside interface 2 have no Ge."}, {"for": ["+1"], "about": "Plane-wave PAW DFT, with waves that fade out about a cutoff of 510 eV and end at 561, the one k-point (¼, ¼, ¼) and 0.01 eV of Gaussian smearing. A learned potential proposed each route, and r²SCAN and HSE06 each relaxed its ends and its elastic band, unless a member's note says otherwise. The other hybrids are single points on HSE06's path, and the other functionals on r²SCAN's. Each member has its own lowest route, so the partner atoms can differ, as well as what the series changes. A route has a start and an end. Each is this route's own local minimum, with the reactants or the products side by side, and their lowest form can lie well under it. Against 10 measured activation energies of H₂'s reaction with dangling bonds and of the H's loss, with zero-point terms, HSE06 was 0.35 eV off on average (16% of their size). That missed our marks, but beat predicting no change between like cases. The others' mean misses were: HISS 0.36 eV (17%), r²SCAN 0.39 eV (18%). At the Si and Ge of a channel, its barriers counted from H₂ in the gas were on average 0.33 eV too low (21%), and its energies to free an H atom 0.48 eV too high (18%). Some of the measured barriers count from H₂ dissolved in the oxide, which could move that first error by 0.1 eV (6%) either way. Those are all in Si, SiGe, SiC or SiO₂, and no other material's, passivant's or step's energy was checked. On SiO₂ on strained Si₀.₇₅Ge₀.₂₅(001): The disorder of so small a cell leaves a built-in field of about 0.5 V/nm in the film, in HSE06, which shifts its levels with depth. The alloy's order has two planes of pure Si and two of half Ge in turn, which a trend with depth will follow. The three planes beside interface 2 have no Ge."}], "members": [{"member": "no added charge", "note": "It breaks Si1–H209 and Si4–Si10. It forms Si4–H209 and Si10–H209.", "HSE06": 0.76, "HISS": 0.84, "r²SCAN": 0.75, "RPBE": 0.68}, {"member": "+1", "note": "It breaks Si1–H209 and Si4–Si10. It forms Si4–H209 and Si10–H209.", "HSE06": 0.74, "HISS": 0.86, "r²SCAN": 0.71}], "agreement": {"margin": 0.05, "all methods": {"on_each_member's_sign": {"agree": 2, "disagree": 0}, "on_each_pair's_order": {"agree": 0, "disagree": 0, "too_close_to_tell": 1}}, "HISS against HSE06": {"on_each_member's_sign": {"agree": 2, "disagree": 0}, "on_each_pair's_order": {"agree": 0, "disagree": 0, "too_close_to_tell": 1}, "mean_difference": 0.1, "mean_absolute_difference_as_percent_of_the_mean_size": 13.3, "mean_absolute_difference_in_changes_between_members_as_percent_of_their_mean_size": null}, "r²SCAN against HSE06": {"on_each_member's_sign": {"agree": 2, "disagree": 0}, "on_each_pair's_order": {"agree": 0, "disagree": 0, "too_close_to_tell": 1}, "mean_difference": -0.02, "mean_absolute_difference_as_percent_of_the_mean_size": 2.7, "mean_absolute_difference_in_changes_between_members_as_percent_of_their_mean_size": null}}}]}